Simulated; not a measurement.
{"formula": "Sr8PtP2", "space_group": "C2/m", "property": "electric field gradients and quadrupole couplings", "method": {"name": "r²SCAN", "program": "dft", "known_error": "In our tests on 74 crystals, none a known magnet or with a U, 83 quadrupole couplings lay typically 10% from the measured ones, but small ones can be far off, and in four salts with nearly degenerate d orbitals Fe's Mössbauer splittings were mostly 1.6 to 3 times too large."}, "notes": ["The gradients are for atoms at rest. Vzz is the tensor's principal value of largest size. A coupling is the size of eQVzz/h, for the isotope's tabulated quadrupole moment Q (Stone, IAEA, INDC(NDS)-0833, 2021). A site's number counts its element's sites in the structure's order.", "Spin–orbit coupling is left out, which can move the gradients at and beside Pt. In our tests it moved some heavy elements' by next to nothing, and Bi's in Bi₂Se₃ by over half.", "The remaining notes are on the crystal's structure and ground state.", "r²SCAN can give a metal moments that are too large, or that the real one lacks, and can choose the wrong order."], "caution": "Some of these results are doubtful; see the notes after them.", "structure": {"cell": {"a": 13.034, "b": 9.423, "c": 7.534, "beta": 107.74}, "sites": [["Sr", "4i", 0.138, 0, 0.7477], ["Sr", "4i", 0.4298, 0, 0.2476], ["Sr", "8j", 0.1496, 0.207, 0.2515], ["Pt", "2a", 0, 0, 0], ["P", "4i", 0.3122, 0, 0.5373]], "relaxed_in": "r²SCAN", "starting_structure": "a calculated one from the Alexandria database"}, "values": {"sites": {"Sr1": {"Vzz_1e21_V_per_m2": -9.37, "asymmetry": 0.33, "Vzz_axis": "along its bonds to P and Pt", "isotope": "87Sr", "quadrupole_coupling_size_MHz": 69.1, "highest_NQR_line_MHz": 11.4}, "Sr2": {"Vzz_1e21_V_per_m2": -5.51, "asymmetry": 0.95, "Vzz_axis": "towards a neighbouring P", "isotope": "87Sr", "quadrupole_coupling_size_MHz": 40.7, "highest_NQR_line_MHz": 6.25}, "Sr3": {"Vzz_1e21_V_per_m2": 6.46, "asymmetry": 0.76, "Vzz_axis": "at 74° to its shortest bond (to Pt)", "isotope": "87Sr", "quadrupole_coupling_size_MHz": 47.7, "highest_NQR_line_MHz": 7.56}, "Pt": {"Vzz_1e21_V_per_m2": null}, "P": {"Vzz_1e21_V_per_m2": null}}}, "ground_state": {"method": "r²SCAN", "program": "dft", "energy_above_hull_meV_per_atom": 91, "magnetic_order": "ferromagnetic", "kind_of_order_is_decided_in_this_method": false}, "notes_on_the_results": {"notes": ["The run for the nuclei lost most of the crystal's weak moments, so its values aren't those of the magnetic state.", "In 10²¹ V/m², Vzz comes out as +9.84 (asymmetry 0.75) at Pt. That isn't given as a value, since it's what is left of large parts that cancel, on which our codes have disagreed.", "In 10²¹ V/m², Vzz comes out as −1.08 (asymmetry 0.00) at P. That isn't given as a value, since it changes much with the k-points.", "At Sr1, a coarser mesh of k-points changes the gradient by 10%.", "At Sr3, a coarser mesh of k-points changes the gradient by 7%.", "Where the asymmetry is near 1, Vzz's sign and axis say little.", "The remaining notes are on the crystal's structure and ground state.", "The magnetic order is undecided, since a rougher run with opposed spins, which are slight within the atomic spheres, ended near or below parallel spins and wasn't followed up."]}, "run_times": {"this_property": ["r²SCAN single point with electric field gradients, 2 runs (11 atoms, spin-polarised): 6.2 min (432 k-points) and 19 min (196 k-points) on 16 vCPUs (Intel Xeon)."]}}